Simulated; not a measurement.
{"formula": "C10H9BrO5", "space_group": "P-1", "property": "orbital make-up of the electronic states", "method": {"name": "r²SCAN+rVV10, with Löwdin's projections of the states", "program": "our DFT code", "known_error": "In our tests on 61 crystals, our DFT code and VASP agreed within 0.05 eV on a centre and 1 point on a share nine times in ten, but another choice of orbitals often changes a share by 10 to 60% of itself, and typically moves a centre by 0.1 eV, or by 0.3 for an early metal's d and 0.7 for a metal's p."}, "notes": ["Our DFT code projects the states on free atoms' orbitals, made orthogonal by Löwdin's method, and our own script averages over energy, so counts and shares are approximate.", "A shell's centre is the mean energy of the middle 80% of its filled states, over all its element's atoms, and its marks are the means around their 10% and 90% points. Its count includes its share of the bonds, so a formally empty shell has one too.", "What a shell has below the lowest energy that is counted, as in the 2s bands of N, O and F, is left out, so its count can be short.", "Energies are from the valence-band top, and states are counted down to −12 eV. A shell may have gaps between its marks, so its centre is a mean and needn't be a level. Weight in a distant band can pull a mark far out, and the centre too.", "The shares of the highest filled and the lowest empty state are means over any states that are degenerate with them. Those within 0.3 eV can differ, since a flatter band nearby can outweigh that state.", "The rest of the states lies in shells that aren't named, such as most elements' outer s, or in no orbital, as between the atoms.", "These states are calculated without spin–orbit coupling, which would split Br 4p.", "The remaining notes are on the crystal's structure and ground state.", "In a crystal of molecules, the gap in r²SCAN+rVV10 was typically 35 to 45% narrower than by G₀W₀ in our tests."], "structure": {"cell": {"a": 7.355, "b": 7.816, "c": 9.461, "alpha": 103.31, "beta": 95.4, "gamma": 112.1}, "sites": [["C", "2i", 0.1598, 0.3762, 0.2578], ["C", "2i", 0.1831, 0.8631, 0.469], ["C", "2i", 0.1993, 0.281, 0.025], ["C", "2i", 0.216, 0.1787, 0.892], ["C", "2i", 0.222, 0.4713, 0.0547], ["C", "2i", 0.2619, 0.2756, 0.7829], ["C", "2i", 0.2675, 0.5713, 0.9498], ["C", "2i", 0.2847, 0.1677, 0.6396], ["C", "2i", 0.2878, 0.4679, 0.8131], ["C", "2i", 0.3186, 0.8775, 0.1117], ["H", "2i", 0.0169, 0.337, 0.2942], ["H", "2i", 0.0698, 0.7185, 0.4526], ["H", "2i", 0.1526, 0.9203, 0.3793], ["H", "2i", 0.1941, 0.0297, 0.8702], ["H", "2i", 0.1767, 0.8449, 0.1487], ["H", "2i", 0.2873, 0.4208, 0.3478], ["H", "2i", 0.3318, 0.8629, 0.4756], ["H", "2i", 0.3775, 0.0232, 0.1019], ["H", "2i", 0.4266, 0.8628, 0.1896], ["O", "2i", 0.1521, 0.2157, 0.1438], ["O", "2i", 0.1679, 0.9778, 0.6065], ["O", "2i", 0.1881, 0.5317, 0.1925], ["O", "2i", 0.289, 0.754, 0.9654], ["O", "2i", 0.3947, 0.2356, 0.5604], ["Br", "2i", 0.3411, 0.6044, 0.6696]], "relaxed_in": "r²SCAN+rVV10", "starting_structure": "a measured one from the Crystallography Open Database"}, "values": {"filled_shells": {"C 2p": {"electrons_per_atom": 2.5, "centre_eV": -5.96, "lower_mark_eV": -9.7, "upper_mark_eV": -1.9}, "H 1s": {"electrons_per_atom": 0.6, "centre_eV": -5.83, "lower_mark_eV": -9.3, "upper_mark_eV": -2.9}, "O 2p": {"electrons_per_atom": 4.3, "centre_eV": -4.96, "lower_mark_eV": -8.8, "upper_mark_eV": -1.5}, "Br 4p": {"electrons_per_atom": 5.0, "centre_eV": -2.86, "lower_mark_eV": -6.0, "upper_mark_eV": -1.2}}, "shares_within_0.3_eV_of_the_valence_band_top_percent": {"C 2p": 47, "O 2p": 41, "H 1s": 6, "Br 4p": 5, "the rest": 2}, "shares_within_0.3_eV_of_the_conduction_band_bottom_percent": {"C 2p": 72, "O 2p": 21, "Br 4p": 1, "H 1s": 1, "the rest": 4}, "shares_of_the_highest_filled_state_percent": {"C 2p": 52, "O 2p": 35, "Br 4p": 7, "H 1s": 5, "the rest": 2}, "shares_of_the_lowest_empty_state_percent": {"C 2p": 71, "O 2p": 21, "Br 4p": 1, "H 1s": 1, "the rest": 5}}, "ground_state": {"method": "r²SCAN+rVV10", "program": "our DFT code", "energy_above_hull_meV_per_atom": 315, "magnetic_order": "none"}, "notes_on_the_results": {"notes": ["The remaining notes are on the crystal's structure and ground state.", "Its volume ends 9% smaller than in the measured structure from which it began. The calculation leaves out thermal and zero-point expansion."]}, "run_times": {"this_property": ["Our DFT code, r²SCAN+rVV10 single point with density of states (50 atoms, 48 k-points, 432-point k-mesh for the density of states): 1.9 min on 16 vCPUs (AMD EPYC)."]}}